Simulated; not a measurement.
{"property": "core-level binding energies and their shifts (XPS)", "surface": "bare Cu(111)", "species": "SiCl3 (silicon trichloride), adsorbed whole. Its Si is bonded to 1 Cu of the surface; 2 of its Cl are each bonded to 1 Cu of the surface.", "structure_from": "r²SCAN+rVV10 in our DFT code relaxed it, after a search with a learned potential. It's the lowest structure found in which the adsorbate stays whole, and its reactions, which may lead lower, weren't searched for. In that functional it lies at -2.51 eV from the clean slab and the free adsorbate.", "series": ["Core levels after adsorption of SiClx on bare Cu(111), changing the number of Cl", "Core levels after adsorption of SiCl3 on the metals, nitrides and oxides that meet in selective deposition, changing the surface"], "slab": "The slab was cut from the bulk crystal, with 4 atomic layers. The lowest 2 are held at the bulk's places. Here its cell has 64 Cu, Si and 3 Cl in all, on 0.88 nm², which makes 1.14 of the added species per nm².", "definition": "A binding energy is the energy that takes one electron out of that atom's core shell, with the other electrons relaxed and the nuclei held, as in the main line of an X-ray photoelectron spectrum (XPS). It counts from the Fermi level. For a shift from a gas, the clean face's work function is added. A shift is this line less the other, so that a positive one is a higher binding energy. Its initial-state part is the change in the depth of the shell's Kohn–Sham level without a hole, and its final-state part is the rest, which is negative where the hole is better screened. Satellites, multiplets and vibrations are left out.", "method": "Plane-wave PAW DFT in VASP 6.6.1, in r²SCAN, RPBE and PBEsol, all on that one structure, with a cutoff of 450 eV, real-space projectors, Gaussian smearing of 0.15 eV, a shifted 4×4 mesh, and the Coulomb kernel cut off across the vacuum. The PAW files are Cu, Si_GW and Cl_GW. Each energy is the difference of two self-consistent total energies, with and without the hole (ΔSCF). The hole is spherical and has no spin, and the rest of the core is frozen. The runs have no spin. The electron goes to the Fermi level. Our own classical correction, for a charge and its mirror image with the calculated dipole, takes out the repulsion of the hole's periodic images. Charges are Bader's, from critic2, and count the hole's own. They're only a rough guide to a shift, since a hole makes its atom's basin swell, and the border between two atoms of one element moves easily. So a species' gain of Bader electrons overstates what the hole draws from the slab, most of all where its atom is bonded to the surface. A bond here is a distance within about 0.4 Å of the sum of two covalent radii.", "scale": "The calculation gives only differences, so each functional is made to match one measured line of each element, which no shift depends on: Si 2p3/2 at 107.1 eV in SiH4 gas (our estimate from the 107.3 eV that Ozaki et al., 2016 give for Si 2p, which we take for the doublet's centre); Cl 2p3/2 at 207.39 eV in HCl gas (as given by Beach, 1985); Cu 2p3/2 at 932.7 eV from the Fermi level in copper (as given by the X-Ray Data Booklet).", "known_errors": "Our lab check was on faces of metals, clean and with atoms or small molecules. r²SCAN missed 19 measured shifts of the substrate's own top atoms by 0.07 eV on average, or 20% of their mean size (RPBE by 0.06 eV and PBEsol by 0.06 eV), and by 0.1 at most, and had the right sign in 15 of the 15 of 0.2 eV or more. It missed 34 binding energies by 0.20 eV on average, or 0.05% (RPBE by 0.26 eV and PBEsol by 0.27 eV), and by 0.7 at most. In a change of those from one species or surface to another it missed by 0.29 eV, or 23% of the changes' mean size. That met our own marks. It had no case like this one, with such a species on this sort of substrate, so these values' errors may be larger. On the molecules by which we chose the PAW files, r²SCAN's shifts differed on average from those of all-electron PySCF, whose whole core relaxes, by 0.18 eV for Si (7%; 6 molecules; 0.11 eV in the final-state part alone), 0.09 eV for Cl (3%; 7 molecules; 0.03 eV in the final-state part alone) and 0.09 eV for Cu (16%; 3 molecules; 0.10 eV in the final-state part alone). In tests on Al, Cu or Ru, a line moved by 0.02 eV on average and 0.07 at most with the holes twice as far apart, at the same coverage (6 holes, in PBEsol); by 0.01 eV on average and 0.02 at most with a finer k-mesh (6 holes, in PBEsol); by 0.04 eV on average and 0.14 at most with a cutoff of 600 eV and exact projectors (6 holes, in r²SCAN). At the top of a tall species the holes' distance moved one by 0.11 eV. No thicker slab of a metal was tested. No shift of a surface species from a free molecule was checked against measurements, and such a one also has the error of the face's vacuum level. The lines are for this coverage, and include the field of the species in the other cells. In three PBEsol tests outside metals, a quarter of the coverage moved a line by 0.14 to 0.37 eV, or 14 to 27% of the species' change to the vacuum level. A line also depends on its structure: bonds 0.02 Å shorter moved one molecule's Hf 4f by 0.22 eV.", "substrate": {"about": "Its own lines are of a hole in a supercell of 64 atoms of the bulk crystal, at the slab's calculated lattice. The scales' crystals have lattices of their own, so even a pure metal's line can differ a little from the one that sets its scale.", "binding_energy_eV": {"Cu 2p3/2": {"r²SCAN": 932.8, "RPBE": 932.81, "PBEsol": 932.81}}, "clean_face's_work_function_eV": {"r²SCAN": 4.85, "RPBE": 4.61, "PBEsol": 4.92}, "work_function_with_the_species_in_r²SCAN_eV": 5.13}, "lines": [{"line": "Si 2p3/2", "atom": "Si1", "which_is": "Si in SiCl3, bonded to 3 Cl, and to Cu of the surface", "atoms_like_it_with_itself": 1, "bond_lengths_ang": {"Cl": [2.06, 2.12, 2.12], "surface Cu": [2.24]}, "height_over_the_clean_face's_outermost_heavy_atom_ang": 2.1, "binding_energy_eV": {"r²SCAN": 101.55, "RPBE": 101.47, "PBEsol": 101.48}, "shifts": [{"from": "free SiH4's Si bonded to 4 H", "eV": {"r²SCAN": -0.7, "RPBE": -1.02, "PBEsol": -0.69}, "initial-state_part_in_r²SCAN_eV": 2.82, "final-state_part_in_r²SCAN_eV": -3.52}], "in_r²SCAN": {"bader_charge_without_and_with_the_hole_e": [1.96, 1.28], "species'_gain_of_bader_electrons_with_the_hole": 0.94, "correction_for_the_hole's_images_already_included_eV": -0.02}}, {"line": "Cl 2p3/2", "atom": "Cl2", "which_is": "Cl in SiCl3, bonded to Si, and to Cu of the surface", "atoms_like_it_with_itself": 2, "bond_lengths_ang": {"Si": [2.12], "surface Cu": [2.72]}, "height_over_the_clean_face's_outermost_heavy_atom_ang": 2.7, "binding_energy_eV": {"r²SCAN": 199.01, "RPBE": 199.0, "PBEsol": 198.96}, "shifts": [{"from": "free HCl's Cl bonded to H", "eV": {"r²SCAN": -3.53, "RPBE": -3.78, "PBEsol": -3.51}, "initial-state_part_in_r²SCAN_eV": 0.27, "final-state_part_in_r²SCAN_eV": -3.8}], "in_r²SCAN": {"bader_charge_without_and_with_the_hole_e": [-0.73, -0.08], "species'_gain_of_bader_electrons_with_the_hole": 0.57, "correction_for_the_hole's_images_already_included_eV": -0.05}}, {"line": "Cl 2p3/2", "atom": "Cl3", "which_is": "Cl in SiCl3, bonded to Si", "atoms_like_it_with_itself": 1, "bond_lengths_ang": {"Si": [2.06]}, "height_over_the_clean_face's_outermost_heavy_atom_ang": 3.5, "binding_energy_eV": {"r²SCAN": 199.08, "RPBE": 199.07, "PBEsol": 199.02}, "shifts": [{"from": "free HCl's Cl bonded to H", "eV": {"r²SCAN": -3.46, "RPBE": -3.71, "PBEsol": -3.45}, "initial-state_part_in_r²SCAN_eV": -0.08, "final-state_part_in_r²SCAN_eV": -3.38}], "in_r²SCAN": {"bader_charge_without_and_with_the_hole_e": [-0.74, -0.06], "species'_gain_of_bader_electrons_with_the_hole": 0.61, "correction_for_the_hole's_images_already_included_eV": -0.11}}, {"line": "Cu 2p3/2", "atom": "Cu4", "which_is": "surface Cu bonded to 9 Cu, and to Cl of the species", "atoms_like_it_with_itself": 2, "bond_lengths_ang": {"Cu": "2.51 to 2.55", "species Cl": [2.72]}, "height_over_the_clean_face's_outermost_heavy_atom_ang": 0.0, "binding_energy_eV": {"r²SCAN": 932.61, "RPBE": 932.6, "PBEsol": 932.6}, "shifts": [{"from": "the substrate's own line", "eV": {"r²SCAN": -0.19, "RPBE": -0.21, "PBEsol": -0.21}, "initial-state_part_in_r²SCAN_eV": -0.32, "final-state_part_in_r²SCAN_eV": 0.13}], "in_r²SCAN": {"bader_charge_without_and_with_the_hole_e": [0.08, 0.58], "correction_for_the_hole's_images_already_included_eV": 0.0}}, {"line": "Cu 2p3/2", "atom": "Cu5", "which_is": "surface Cu bonded to 9 Cu, and to Si of the species", "atoms_like_it_with_itself": 1, "bond_lengths_ang": {"Cu": "2.49 to 2.55", "species Si": [2.24]}, "height_over_the_clean_face's_outermost_heavy_atom_ang": 0.0, "binding_energy_eV": {"r²SCAN": 933.23, "RPBE": 933.23, "PBEsol": 933.22}, "shifts": [{"from": "the substrate's own line", "eV": {"r²SCAN": 0.43, "RPBE": 0.42, "PBEsol": 0.41}, "initial-state_part_in_r²SCAN_eV": 0.61, "final-state_part_in_r²SCAN_eV": -0.18}], "in_r²SCAN": {"bader_charge_without_and_with_the_hole_e": [-0.18, 0.36], "correction_for_the_hole's_images_already_included_eV": 0.0}}], "agreement_of_the_functionals": {"shifts_whose_sign_they_agree_on": 5, "shifts_whose_sign_they_disagree_on": 0, "their_mean_span": "0.18 eV, or 11% of the shifts' mean size"}, "clean_face's_top_atoms'_binding_energies_in_r²SCAN_eV": ["Cu bonded to 9 Cu, 0.0 Å deep: 932.48", "Cu bonded to 12 Cu, 2.0 Å deep: 932.77"], "structure": {"about": "In Å, with z along the outward normal. The atoms with lines are numbered, and the rest of the species and the slab's nearest atoms follow.", "cell_ang": [[10.07, 0.0, 0.0], [-5.035, 8.721, 0.0], [0.0, 0.0, 20.0]], "atoms": ["Si1 0.00 0.00 0.00", "Cl2 1.64 -1.20 0.61", "Cl3 -0.03 1.52 1.39", "Cu4 1.32 -1.50 -2.07", "Cu5 0.04 0.71 -2.12", "Cl -1.62 -1.24 0.58", "Cu -1.20 1.41 -4.16", "Cu 1.30 1.42 -4.16", "Cu 0.05 -0.77 -4.15", "Cu 2.57 -3.68 -2.14", "Cu 1.31 -2.93 -4.14", "Cu -1.22 2.88 -2.13", "Cu 3.83 -1.49 -2.14", "Cu 1.30 2.88 -2.13", "Cu 2.56 -0.76 -4.15", "Cu 2.57 0.72 -2.14", "Cu -2.49 0.72 -2.14", "Cu 0.04 -3.68 -2.14", "Cu -1.24 -1.50 -2.08", "Cu 6.32 -1.49 -2.14", "Cu 0.05 3.59 -4.15", "Cu 7.61 -0.76 -4.15", "Cu 3.83 -2.94 -4.16", "Cu -1.21 -2.94 -4.14"]}, "run_times": ["the ground state of a slab in VASP, in PBEsol and then RPBE and then r²SCAN (68 atoms): 1,793 s on 16 vCPUs (AMD EPYC).", "a core hole of a slab in VASP, in PBEsol and then RPBE and then r²SCAN, 5 runs (68 atoms): 1,523 to 2,296 s each on 16 vCPUs (AMD EPYC, Intel Xeon)."]}